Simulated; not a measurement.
{"formula": "Sc2Cu", "space_group": "Pnma", "property": "Bader charges", "method": {"name": "r²SCAN, with Bader's analysis of the density", "program": "our DFT code", "known_error": "In our tests on over 100 crystals, our DFT code's and VASP's mean charges of an element differed by 0.01 e in the median, and by about 0.3 e at most, in perchlorates, where our DFT code's match a calculation with all the electrons."}, "notes": ["A Bader charge is not an oxidation state: in a salt it's usually smaller, and in an alloy it also counts how the atoms share the space.", "Our own script averages the atoms' charges, and gives any maximum of the density on a bond between two like atoms of a non-metal or metalloid to those atoms.", "Electrons between the atoms, as in an electride, count as an atom's unless the density has a maximum there."], "values": {"mean_charges_e": {"Sc": 1.32, "Cu": -2.64}, "mean_basin_volumes_Å3": {"Sc": 13.5, "Cu": 31.7}}, "structure": {"cell": {"a": 6.339, "b": 4.589, "c": 8.068}, "sites": [["Sc", "4c", 0.0174, 0.25, 0.1808], ["Sc", "4c", 0.1475, 0.25, 0.5825], ["Cu", "4c", 0.2401, 0.25, 0.9026]], "relaxed_in": "r²SCAN", "starting_structure": "a calculated one from the Open Quantum Materials Database"}, "ground_state": {"method": "r²SCAN", "program": "our DFT code", "energy_above_hull_meV_per_atom": 0, "magnetic_order": "none"}, "run_times": {"this_property": ["Our DFT code, r²SCAN single point with Bader charges (12 atoms, 400 k-points): 14 s on 16 vCPUs (AMD EPYC)."]}}